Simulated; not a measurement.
{"formula": "SrSnTeO6", "space_group": "P312", "property": "point defect", "of": {"defect": "Sb on Te's site"}, "method": {"name": "HSE06 supercell at one k-point, with the atoms held where r²SCAN left them after a search in PBEsol, and corrected for its size", "program": "VASP 6.6.1, with our DFT code for the band gap and the permittivities, and pydefect 0.10.1 for the correction", "known_error": "Only two deep acceptors' levels were checked, which were 0.06 and 0.13 eV deeper than measured; it binds localised holes less deeply than our study in r²SCAN, by up to 2 eV in the widest gaps."}, "notes": ["Charges from +1 to −1 were calculated, in a supercell of 72 atoms whose images lie 10.6 Å apart. There, at one mean-value k-point, away from Γ, VASP relaxed ten defect structures with PBEsol, and then, with r²SCAN, the best at each charge that the defect held. A relaxation stops, often at its first step in the second functional, once it is predicted to gain under 4 meV more in the first or 8 meV in the second, and that gain is counted. One that runs out of steps may have up to 50 meV left. The size correction (after Kumagai and Oba) uses a static permittivity of 7.1 to 9.5 by axis.", "VASP then ran HSE06 on three of the defect's structures and on the perfect cell, with the atoms held. Those are the states that were stable in r²SCAN or might become so, and the hybrid hasn't tested any other charge. The valence-band top is the perfect cell's highest level, moved by r²SCAN's step from its k-point to the true top, and the gap of 4.6 eV is HSE06's by our DFT code. These values leave out spin–orbit coupling, which hardly changes the ground state's gap.", "Only the nearest neighbours are listed, so longer bonds may be left out.", "The remaining notes are on the crystal's structure and ground state.", "The gap in r²SCAN is typically 20 to 30% too narrow, by our tests."], "caution": "Some of these results are doubtful; see the notes after them.", "structure": {"cell": {"a": 5.319, "c": 5.368}, "sites": [["Sr", "1a", 0, 0, 0], ["Sn", "1d", "1/3", "2/3", 0.5], ["Te", "1f", "2/3", "1/3", 0.5], ["O", "6l", 0.3847, 0.0186, 0.705]], "relaxed_in": "r²SCAN", "starting_structure": "a calculated one, made by putting other elements into a structure from the Materials Project or the Crystallography Open Database and relaxing it with the learned potential PET-OMat"}, "values": {"host_band_gap_eV": 4.59, "stable_charges": [0, -1], "further_charges_may_be_stable": true, "transition_levels": [{"charges": "0/-1", "above_valence_band_eV": 1.13, "below_conduction_band_eV": 3.47}]}, "ground_state": {"method": "r²SCAN", "program": "our DFT code", "energy_above_hull_meV_per_atom": 0, "magnetic_order": "none"}, "notes_on_the_results": {"notes": ["As the Fermi level rises through the gap, the defect's charge goes from 0 to −1. (0/−1) lies 1.13 eV above the valence-band top and 3.47 eV below the conduction-band bottom. No positive state was found to be stable in the gap (but no starting structure put a second hole into the first one's distortion).", "Counting from the valence-band top, the study from r²SCAN's energies, in the same gap, has (0/−1) at 1.76 eV. That study's energy at a charge of 0 isn't plain r²SCAN's, whose self-interaction tends to spread a carrier. The trapped hole's energy is taken from its orbital, as calculated in the same structure without that carrier.", "At a charge of −1, it has 6 O at 1.99 Å, where Te had 6 O at 1.94 Å. At a charge of 0, with one unpaired electron and 79% of the atoms' spin on one O, it has 6 O at 1.96 to 2.10 Å, where Te had 6 O at 1.94 Å.", "With self-interaction taken out, the study in r²SCAN traps a hole 1.76 eV from the valence-band top, at a charge of 0. Methods can differ by half an eV or more on such a carrier, even on one structure.", "HSE06 often makes so wide a gap too narrow, by a few tenths of an eV or, in the widest, by over 2 eV, so levels may lie further from one edge or both than is given, and one just inside the true gap may be missed."]}, "run_times": {"this_property": ["Our DFT code, r²SCAN single point (9 atoms, 81 k-points): 8 s on 4 vCPUs (AMD EPYC).", "Our DFT code, HSE06 single point with band energies (9 atoms, 4×4×4 k-mesh, bands at 1 k-point): 14 s on 16 vCPUs (Intel Xeon).", "Our DFT code, r²SCAN single point with band energies (9 atoms, 6×6×6 k-mesh, bands at 4 k-points): 16 s on 4 vCPUs (Intel Xeon Platinum 8259CL).", "Our DFT code, r²SCAN DFPT Γ-point phonons, permittivity and Born charges with their ground state (9 atoms, 81 k-points, further k-points of its own for the field's response): 53 s on 4 vCPUs (Intel Xeon 6975P-C).", "pydefect, finite-size charge corrections, 18 runs: 2 to 3 s each on 4 vCPUs (AMD EPYC), summing to 49 s.", "Its runs, timed or not, include those on the perfect crystal, and the semilocal search for the defect's structures."]}}